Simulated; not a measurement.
{"formula": "FeV2O6", "space_group": "P4_2nm", "property": "altermagnetism and spin splitting", "method": {"name": "r²SCAN+U (U = 2.5 eV on Fe and 1 eV on V)", "program": "dft", "known_error": "Its classing of a given order agreed with a second analysis for all 137 antiferromagnets in our tests, so it is as sure as the calculated order and structure."}, "notes": ["The remaining notes are on the crystal's structure and ground state.", "In our tests on oxides, the gap in r²SCAN with a U missed measured ones by 0.5 eV on average, and was about as often too wide as too narrow.", "r²SCAN+U can choose the wrong magnetic order, or give one to a crystal that really has none.", "With a U, an order of the d orbitals can distort a crystal far more than it really does."], "values": {"is_altermagnet": false, "largest_spin_moment_within_a_sphere_μB": 3.92, "best_other_order_less_best_altermagnet_meV_per_magnetic_atom": -20}, "structure": {"cell": {"a": 4.504, "c": 8.801}, "sites": [["Fe", "2a", 0, 0, 0], ["V", "2a", 0, 0, 0.3315], ["V", "2a", 0, 0, 0.6578], ["O", "4c", 0.1918, 0.1918, 0.5099], ["O", "4c", 0.206, 0.206, 0.829], ["O", "4c", 0.2081, 0.2081, 0.1737]], "relaxed_in": "r²SCAN+U (U = 2.5 eV on Fe and 1 eV on V)", "starting_structure": "a guess, made by putting other elements into another crystal's structure, and relaxing or resizing it with learned potentials"}, "ground_state": {"method": "r²SCAN+U", "program": "dft", "energy_above_hull_meV_per_atom": 60, "magnetic_order": "antiferromagnetic"}, "notes_on_the_results": {"notes": ["In the calculated order, spins are opposed in all of the Fe–V1 pairs at 2.92 Å and in half at 3.51 Å. An element's sites are numbered as they come in the structure. The real crystal's pattern can be another.", "It isn't an altermagnet, since a translation takes one spin's atoms to the other's, which makes the two spins' bands the same at every k-point. Of the orders that were searched, the best altermagnet lies 20 meV per magnetic atom higher. That compares the best order of each sort on the structure and k-points of the search's rougher runs, and so leaves out what each gains by relaxing.", "The remaining notes are on the crystal's structure and ground state.", "The crystal's relaxation began in space group P4_2/mnm with 18 atoms in the primitive cell, and didn't keep that symmetry.", "Another structure of this formula, one from the Materials Project in space group C2/c, lies 44 meV per atom below the crystal."]}}